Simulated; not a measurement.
{"formula": "Li8PbO6", "space_group": "R-3", "property": "relaxed structure and formation energy", "method": {"name": "r²SCAN", "program": "our DFT code", "known_error": "On oxides and halides in our tests, it missed measured formation enthalpies by 0.07 eV per atom and volumes by 1% on average. Its competing phases and elements may have used any of our builds. Put on one zero, their energies agreed within 0.13 meV per atom in nine of ten, but about one magnetic run in fifty ended in another state."}, "notes": ["A learned potential took the relaxation's first steps, and DFT finished it. No distortion of lower symmetry was looked for, except any that an order of spins or orbitals brings, so the crystal may be unstable against one.", "The values with spin–orbit coupling rest on a further run, with no atom moved. All the others leave it out. In our tests on six compounds, our DFT code and VASP differed by 0.01 eV per atom on average in the coupling's effect on the formation energy.", "The hull is built from a list of measured and predicted phases of these elements, in the same method. Most of those were relaxed by a learned potential and then loosely by DFT, which in a few left the potential's cell as it was.", "Without spin–orbit coupling, which lowers free atoms of Tl, Pb, Bi and Po, the cohesive energy is too high.", "A label such as Li1 counts that element's sites, in the structure's order.", "The formation energy is relative to bcc Li, fcc Pb and O₂ molecules.", "Our list of phases has no other structure of this formula, so none was compared.", "The gap in r²SCAN is typically 20 to 30% too narrow, by our tests."], "values": {"formation_energy_eV_per_atom": -1.846, "energy_above_hull_meV_per_atom": 0, "cohesive_energy_eV_per_atom": 4.01, "band_gap_eV": 3.1, "gap_is_direct": false, "least_direct_gap_eV": 3.24, "density_g_per_cm3": 4.33, "volume_Å3_per_atom": 9.17, "magnetic_order": "none", "formation_energy_with_spin_orbit_eV_per_atom": -1.83, "band_gap_with_spin_orbit_eV": 3.12, "least_direct_gap_with_spin_orbit_eV": 3.25, "dimensions_of_bonding": 3, "is_polar": false, "nearest_neighbours_Å": {"Li–O": 1.87, "Pb–O": 2.19}, "neighbours": {"Li1": "6 O (3 at 2.12 and 3 at 2.49 Å) and 3 Li at 2.48 Å [LiO₆ octahedron, uneven bonds, angles 85 to 97°]", "Li2": "4 O at 1.87 to 2.00 Å [LiO₄ tetrahedron, angles 101 to 123°]", "Pb": "6 O at 2.19 Å [PbO₆ octahedron]", "O": "6 Li (5 at 1.87 to 2.12 and 1 at 2.49 Å) and 1 Pb at 2.19 Å"}, "shortest_distances_of_other_pairs_Å": {"Li–Li": 2.33, "Li–Pb": 2.75}, "lowest_mixture_of_other_formulas": [{"formula": "Li4PbO4", "space_group": "Cmcm", "share_of_atoms": 0.6, "formation_energy_eV_per_atom": -1.742, "structure_is_from": "the Materials Project"}, {"formula": "Li2O", "space_group": "Fm-3m", "share_of_atoms": 0.4, "formation_energy_eV_per_atom": -1.982, "structure_is_from": "the Materials Project"}], "energy_above_that_mixture_meV_per_atom": -7}, "measured": ["Measured at an unlisted temperature: a = 5.543 Å and c = 15.630 Å (Trömel et al., Zeitschrift für anorganische und allgemeine Chemie 449, 102, 1979; COD 1525399). The relaxed volume is 0.8% smaller. In the measured cell, the relaxed fractional coordinates put every atom within 0.04 Å of its measured place.", "Measured: volume 9.24 Å³/atom (diffraction)."], "structure": {"cell": {"a": 5.521, "c": 15.626}, "sites": [["Li", "6c", 0, 0, 0.3491], ["Li", "18f", 0.0199, 0.3712, 0.8787], ["Pb", "3a", 0, 0, 0], ["O", "18f", 0.0083, 0.3559, 0.7507]], "relaxed_in": "r²SCAN", "before_relaxation": {"source": "a measured one from the Crystallography Open Database", "space_group": "R-3", "cell": {"a": 5.543, "c": 15.63}, "sites": [["Li", "6c", 0, 0, 0.3506], ["Li", "18f", 0.017, 0.373, 0.8801], ["Pb", "3a", 0, 0, 0], ["O", "18f", 0.0063, 0.3527, 0.7502]]}}, "notes_on_the_results": {"notes": ["Through its 6 O, Li1 shares edges with 9 Li and 3 Pb, and corners with 12 Li (Li–O–Li 121 to 163°). Through its 4 O, Li2 shares edges with 5 Li and 1 Pb, and corners with 10 Li (Li–O–Li 99 to 163°) and 2 Pb. Through its 6 O, Pb shares edges with 12 Li, and corners with 12 Li.", "The relaxed crystal is itself among the listed phases, one from the Materials Project, and the Materials Project or the COD lists a sample in its space group.", "No moments survive from a start with parallel spins.", "The band gap is indirect, from a point near k = (0.06, 0.06, 1) to Γ. The least direct gap lies at a point near k = (0.05, 0.01, 0.02). Here k is in the reciprocal axes of the conventional cell."]}, "run_times": {"relaxation_and_ground_state": ["Our DFT code, r²SCAN single point, 3 runs (15 atoms): from 6 s (4×4×4 k-mesh, spin-polarised) to 8 s (320 k-points) on 4 vCPUs, summing to 21 s.", "Our DFT code, r²SCAN relaxation (15 atoms, 4×4×4 k-mesh, 4 steps): 7 s on 4 vCPUs (AMD EPYC).", "Our DFT code, r²SCAN single point with band energies, 6 runs (15 atoms, 4×4×4 k-mesh): from 6 s (bands at 7 k-points) to 11 s (bands at 89 k-points) on 4 vCPUs, summing to 47 s.", "Our DFT code, r²SCAN+SOC single point with band energies (15 atoms, 50 k-points, bands at 11 k-points): 5 s on 16 vCPUs (AMD EPYC).", "Together these used 6.3 vCPU-minutes."]}}